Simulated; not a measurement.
{"formula": "Cr2Rh6Pd", "space_group": "C2/m", "property": "Bader charges", "method": {"name": "r²SCAN, with Bader's analysis of the density", "program": "our DFT code", "known_error": "In our tests on over 100 crystals, our DFT code's and VASP's mean charges of an element differed by 0.01 e in the median, and by about 0.3 e at most, in perchlorates, where our DFT code's match a calculation with all the electrons."}, "notes": ["Sites are numbered by element in the order of the structure's list, and are given only where an element's atoms differ by 0.05 e or more.", "A Bader charge is not an oxidation state: in a salt it's usually smaller, and in an alloy it also counts how the atoms share the space.", "Our own script averages the atoms' charges, and gives any maximum of the density on a bond between two like atoms of a non-metal or metalloid to those atoms.", "Electrons between the atoms, as in an electride, count as an atom's unless the density has a maximum there.", "The remaining notes are on the crystal's structure and ground state.", "r²SCAN puts the magnetic metals Cr, Fe and Co too low in energy beside many of their compounds, so one that has been made can seem unstable, most of all where that element is among its competing phases.", "r²SCAN can give a metal moments that are too large, or that the real one lacks, and can choose the wrong order."], "values": {"mean_charges_e": {"Cr": 1.01, "Rh": -0.28, "Pd": -0.36}, "charges_of_unlike_sites_e": {"Rh1": -0.26, "Rh2": -0.25, "Rh3": -0.32}, "mean_basin_volumes_Å3": {"Cr": 9.9, "Rh": 15.0, "Pd": 15.1}}, "structure": {"cell": {"a": 8.506, "b": 3.814, "c": 8.091, "beta": 108.23}, "sites": [["Cr", "4i", 0.3306, 0, 0.7761], ["Rh", "4i", 0, 0, 0.6635], ["Rh", "4i", 0.3308, 0, 0.4419], ["Rh", "4i", 0.3329, 0, 0.1133], ["Pd", "2a", 0, 0, 0]], "relaxed_in": "r²SCAN", "starting_structure": "a calculated one from the Alexandria database"}, "ground_state": {"method": "r²SCAN", "program": "our DFT code", "energy_above_hull_meV_per_atom": 69, "magnetic_order": "ferrimagnetic"}, "run_times": {"this_property": ["Our DFT code, r²SCAN single point with Bader charges (9 atoms, 768 k-points, spin-polarised): 79 s on 16 vCPUs (Intel Xeon)."]}}